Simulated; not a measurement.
{"material": "PbZr₀.₅Ti₀.₅O₃/Ba₀.₅Pb₀.₅Hf₀.₂₅Sn₀.₇₅O₃ on PbZr₀.₅Ti₀.₅O₃(001)", "family": "junctions of perovskite oxides", "design": {"substrate": "PbZr0.5Ti0.5O3", "face": "001", "first": "PbZr0.5Ti0.5O3", "second": "Ba0.5Pb0.5Hf0.25Sn0.75O3"}, "junction": "PbZr₀.₅Ti₀.₅O₃/Ba₀.₅Pb₀.₅Hf₀.₂₅Sn₀.₇₅O₃ on PbZr₀.₅Ti₀.₅O₃(001)", "structure": "perovskite", "substrate": "PbZr₀.₅Ti₀.₅O₃", "face": "(001)", "method": {"program": "dft", "version": "0.2.0 for most permittivities and relaxations of superlattices", "settings": "PAW at 520 eV. Each layer is relaxed in r²SCAN as a strained bulk crystal. Its band edges are those of a dielectric-dependent hybrid, which is PBE0 with its share of exact exchange set once to the inverse of the layer's electronic permittivity in r²SCAN. r²SCAN adds the shifts from a finer k-mesh and from spin–orbit coupling. The potentials at the atoms of an r²SCAN superlattice line up the two layers, whose middles are held while the interfaces relax, and the barriers are the mean of its two interfaces'."}, "check_against_measurements": {"summary": "The barrier for holes was compared with five measured junctions (Schafranek et al., 2011; Treske et al., 2015; Baniecki et al., 2017; Kim et al., 2019; Hoffmann et al., 2026), which are too few for a verdict. Two of the five are photoemission values that their authors think 0.3 and 0.4 eV too small, and two more junctions were left out since laboratories disagree. Its mean error was 0.58 eV in a value, more than the measured values' mean size of 0.34 eV, and 0.43 eV in a change between two junctions, which beats predicting no change (0.73 eV) only through one of the five. Two barriers calculated as 1.1 eV were measured as 0.16 and 0.30 eV, and one calculated as −0.54 eV as 0.15 eV. HSE06, which hadn't been chosen beforehand, did better on the same five, with 0.37 eV in a value and 0.16 eV in a change. The barrier for electrons did worse than predicting no change, with a mean error of 1.2 eV on six junctions, whose values were derived from valence offsets and gaps, or from tunnelling fits that their authors call underestimates (Kim et al., 2017 and 2019; Cho et al., 2021). Alloys and the gaps are unchecked.", "properties": {"barrier for holes": {"bar": "missed, with too few cases, an error in a change of 0.43 eV, against a bar of 0.35 and 0.73 for predicting no change, and an error in a value of 0.58 eV, against a bar of 0.17", "least_change_taken_as_resolved": "0.75 eV"}}, "failed": {"barrier for electrons": "an error in a change of 0.83 eV, against a bar of 0.13 and 0.27 for predicting no change"}}, "warnings": "An alloy is one small ordered cell, the interfaces are undoped, and the atoms don't vibrate. Whether a layer could be grown, or would relax its strain, separate or take another structure, is untested. Each bulk layer keeps a centre of inversion, so a ferroelectric is calculated unpolarised. The superlattice's free planes can polarise. In five junctions with a titanate, barring their moves in the plane changed the r²SCAN line-up by up to 0.05 eV. Relaxed in the DFT code's r²SCAN, eleven alloys' lattice constants lay from 0.1% below to 0.8% above the interpolated ones, so an alloy's strains can be out by that much. Two B cations in equal amounts are in rock-salt order, whose gap may be far from a random alloy's. The layers share an AO plane at one interface and a BO₂ plane at the other, and the barriers are the mean of the two. Those planes leave no charge even where the cations' valences differ, so any electron gas is left out.", "definitions": "The barrier for electrons is the second layer's conduction edge less the first's, and that for holes is the first's valence edge less the second's. Of the four methods, the last is the result, and the only one that the check against measurements speaks of. The substrate only sets the lattice in the plane. Strain is positive under tension, against a lattice that in an alloy is interpolated linearly between calculated ones.", "barriers_from_the_first_layer_into_the_second_eV": {"r²SCAN": {"electrons": 0.463, "holes": 0.348}, "HSE06": {"electrons": 0.237, "holes": 0.446}, "dielectric-dependent hybrid": {"electrons": 0.441, "holes": 0.676}, "that hybrid with spin–orbit coupling": {"electrons": 0.471, "holes": 0.665}}, "calculated_alignment": "straddling (type I)", "layers": [{"material": "PbZr₀.₅Ti₀.₅O₃", "is_an_ordered_model_of_an_alloy": true, "strains_along_the_cell_vectors_in_the_plane_percent": [0.0, 0.0], "principal_strains_in_the_plane_percent": [0.0, 0.0], "strain_along_the_growth_percent": -0.15, "mean_bonds_A": {"Zr–O": 2.098, "Ti–O": 1.973}, "mean_B_O_B_angles_degrees": {"in the plane": 164.8, "across the plane": 163.2}, "electronic_permittivity_r2scan": 6.69, "share_of_exact_exchange": 0.149, "orbitals_of_the_edges_r2scan": {"valence": {"O 2p": 0.76, "Pb 6s": 0.234}, "conduction": {"O 2p": 0.01, "Zr 4d": 0.22, "Ti 3d": 0.743, "Pb 6p": 0.025}}, "gap_eV": {"r²SCAN": 2.427, "HSE06": 3.277, "dielectric-dependent hybrid": 3.198, "that hybrid with spin–orbit coupling": 3.16}, "structure_before_relaxing_A": {"symbols": ["O", "O", "O", "O", "O", "O", "O", "O", "O", "O", "O", "O", "Zr", "Ti", "Ti", "Zr", "Pb", "Pb", "Pb", "Pb"], "cell": [[5.705, 0.0, 0.0], [0.0, 5.705, 0.0], [0.0, 0.0, 8.068]], "positions": [[1.283625, 1.568875, -0.201702], [4.136125, 1.283625, 0.201702], [1.568875, 4.421375, -0.201702], [4.421375, 4.136125, 0.201702], [0.285247, 0.0, 2.017], [2.567253, 2.8525, 2.017], [1.283625, 1.568875, 4.235702], [4.136125, 1.283625, 3.832298], [1.568875, 4.421375, 4.235702], [4.421375, 4.136125, 3.832298], [-0.285247, 0.0, 6.051], [3.137747, 2.8525, 6.051], [0.0, 0.0, 0.0], [2.8525, 2.8525, 0.0], [0.0, 0.0, 4.034], [2.8525, 2.8525, 4.034], [2.8525, 0.0, 2.017], [0.0, 2.8525, 2.017], [2.8525, 0.0, 6.051], [0.0, 2.8525, 6.051]]}, "structure_after_relaxing_A": {"symbols": ["O", "O", "O", "O", "O", "O", "O", "O", "O", "O", "O", "O", "Zr", "Ti", "Ti", "Zr", "Pb", "Pb", "Pb", "Pb"], "cell": [[5.705, 0.0, 0.0], [0.0, 5.705, 0.0], [-0.029146, 0.0, 8.055781]], "positions": [[1.34782, 1.564111, 7.82337], [4.131814, 1.368447, 0.227367], [1.54404, 4.336553, 7.828414], [4.328034, 4.140889, 0.232411], [0.289001, 0.013964, 2.078352], [2.548926, 2.866464, 1.949538], [1.264741, 1.484053, 4.255258], [4.214893, 1.288389, 3.795479], [1.460961, 4.416611, 4.260302], [4.411113, 4.220947, 3.800524], [5.386854, -0.013964, 5.977429], [3.126928, 2.838536, 6.106243], [0.0, 0.0, 0.0], [2.8525, 2.8525, 0.0], [-0.014573, 0.0, 4.027891], [2.837927, 2.8525, 4.027891], [2.882372, -0.033538, 2.007376], [-0.044445, 2.818962, 2.020515], [2.793482, 0.033538, 6.048406], [0.015299, 2.886038, 6.035266]]}}, {"material": "Ba₀.₅Pb₀.₅Hf₀.₂₅Sn₀.₇₅O₃", "is_an_ordered_model_of_an_alloy": true, "strains_along_the_cell_vectors_in_the_plane_percent": [-1.91, -1.91], "principal_strains_in_the_plane_percent": [-1.91, -1.91], "strain_along_the_growth_percent": 2.05, "mean_bonds_A": {"Hf–O": 2.066, "Sn–O": 2.056}, "mean_B_O_B_angles_degrees": {"in the plane": 164.9, "across the plane": 171.0}, "electronic_permittivity_r2scan": 4.84, "share_of_exact_exchange": 0.207, "orbitals_of_the_edges_r2scan": {"valence": {"O 2s": 0.005, "O 2p": 0.722, "Sn 5p": 0.013, "Pb 6s": 0.248, "Pb 6p": 0.01}, "conduction": {"O 2s": 0.165, "O 2p": 0.217, "Hf 6s": 0.022, "Hf 5d": 0.009, "Sn 5s": 0.531, "Ba 6s": 0.018, "Pb 6s": 0.022, "Pb 6p": 0.009}}, "gap_eV": {"r²SCAN": 3.238, "HSE06": 3.961, "dielectric-dependent hybrid": 4.315, "that hybrid with spin–orbit coupling": 4.296}, "structure_before_relaxing_A": {"symbols": ["O", "O", "O", "O", "O", "O", "O", "O", "O", "O", "O", "O", "Hf", "Sn", "Sn", "Sn", "Ba", "Pb", "Ba", "Pb"], "cell": [[5.705, 0.0, 0.0], [0.0, 5.705, 0.0], [0.0, 0.0, 8.319636]], "positions": [[1.283625, 1.568875, -0.208018], [4.136125, 1.283625, 0.208018], [1.568875, 4.421375, -0.208018], [4.421375, 4.136125, 0.208018], [0.285213, 0.0, 2.079909], [2.567287, 2.8525, 2.079909], [1.283625, 1.568875, 4.367836], [4.136125, 1.283625, 3.9518], [1.568875, 4.421375, 4.367836], [4.421375, 4.136125, 3.9518], [-0.285213, 0.0, 6.239727], [3.137713, 2.8525, 6.239727], [0.0, 0.0, 0.0], [2.8525, 2.8525, 0.0], [0.0, 0.0, 4.159818], [2.8525, 2.8525, 4.159818], [2.8525, 0.0, 2.079909], [0.0, 2.8525, 2.079909], [2.8525, 0.0, 6.239727], [0.0, 2.8525, 6.239727]]}, "structure_after_relaxing_A": {"symbols": ["O", "O", "O", "O", "O", "O", "O", "O", "O", "O", "O", "O", "Hf", "Sn", "Sn", "Sn", "Ba", "Pb", "Ba", "Pb"], "cell": [[5.705, 0.0, 0.0], [0.0, 5.705, 0.0], [-0.016965, 0.024125, 8.392852]], "positions": [[1.568644, 1.306828, 8.32484], [4.411826, 1.577136, 0.01968], [1.276209, 4.151988, 8.373172], [4.119392, 4.422297, 0.068013], [0.061385, 0.115627, 2.114078], [2.649318, 2.812361, 2.117018], [1.182216, 1.674829, 4.284882], [4.058423, 1.228393, 4.179116], [1.629613, 4.500732, 4.213736], [4.505819, 4.054296, 4.10797], [5.62665, -0.091502, 6.278774], [3.038718, 2.916764, 6.275834], [0.0, -0.0, 0.0], [2.8525, 2.8525, 0.0], [-0.008482, 0.012062, 4.196426], [2.844018, 2.864562, 4.196426], [2.866195, -0.009933, 2.089426], [0.126492, 2.769897, 2.132155], [2.82184, 0.034058, 6.303426], [-0.143456, 2.959228, 6.260698]]}}], "superlattice": {"thicknesses_A": {"Ba₀.₅Pb₀.₅Hf₀.₂₅Sn₀.₇₅O₃": 23.1, "PbZr₀.₅Ti₀.₅O₃": 26.2}, "atoms_held": [1, 3, 6, 8, 11, 14, 17, 20, 23, 26, 29, 31, 34, 36, 39, 42, 45, 48, 51, 53, 56, 59, 63, 66, 70, 73, 76, 79, 82, 85, 89, 92, 95, 98, 102, 105, 108, 111, 115, 118], "structure_before_relaxing_A": {"symbols": ["O", "O", "O", "O", "O", "O", "O", "O", "O", "O", "O", "O", "O", "O", "O", "O", "O", "O", "O", "O", "O", "O", "O", "O", "O", "O", "O", "O", "O", "O", "O", "O", "O", "Hf", "Hf", "Hf", "Sn", "Sn", "Sn", "Sn", "Sn", "Sn", "Sn", "Sn", "Ba", "Ba", "Ba", "Pb", "Pb", "Pb", "Ba", "Ba", "Pb", "Pb", "Pb", "O", "O", "O", "O", "O", "O", "O", "O", "O", "O", "O", "O", "O", "O", "O", "O", "O", "O", "O", "O", "O", "O", "O", "O", "O", "O", "O", "O", "O", "O", "O", "O", "O", "O", "O", "O", "O", "O", "O", "Zr", "Zr", "Zr", "Ti", "Ti", "Ti", "Ti", "Ti", "Ti", "Ti", "Zr", "Zr", "Zr", "Pb", "Pb", "Pb", "Pb", "Pb", "Pb", "Pb", "Pb", "Pb", "Pb", "Pb", "Pb", "Pb"], "cell": [[5.705, 0.0, 0.0], [0.0, 5.705, 0.0], [-0.141378, 0.066344, 49.261631]], "positions": [[1.444231, 1.349047, 49.193619], [1.568644, 1.306828, 8.32484], [1.551679, 1.330953, 16.717692], [4.394861, 1.601261, 8.412532], [4.377896, 1.625386, 16.805384], [1.151796, 4.194207, 49.241951], [1.276209, 4.151988, 8.373172], [1.259244, 4.176113, 16.766024], [4.102427, 4.446422, 8.460865], [4.085462, 4.470547, 16.853717], [0.061385, 0.115627, 2.114078], [0.04442, 0.139752, 10.50693], [0.027455, 0.163877, 18.899782], [2.649318, 2.812361, 2.117018], [2.632353, 2.836486, 10.50987], [2.615388, 2.860611, 18.902722], [1.182216, 1.674829, 4.284882], [1.165251, 1.698954, 12.677734], [1.148286, 1.723079, 21.070586], [4.058423, 1.228393, 4.179116], [4.041458, 1.252518, 12.571968], [4.024493, 1.276643, 20.96482], [1.629613, 4.500732, 4.213736], [1.612648, 4.524857, 12.606588], [1.595683, 4.548982, 20.99944], [4.505819, 4.054296, 4.10797], [4.488854, 4.078421, 12.500822], [4.471889, 4.102546, 20.893674], [5.62665, 5.613498, 6.278774], [5.609685, 5.637623, 14.671626], [3.038718, 2.916764, 6.275834], [3.021753, 2.940889, 14.668686], [3.004788, 2.965014, 23.061538], [-0.0, 0.0, -0.0], [-0.016965, 0.024125, 8.392852], [-0.03393, 0.04825, 16.785704], [2.835535, 2.876625, 8.392852], [2.81857, 2.90075, 16.785704], [-0.008482, 0.012062, 4.196426], [-0.025447, 0.036187, 12.589278], [-0.042412, 0.060312, 20.98213], [2.844018, 2.864562, 4.196426], [2.827053, 2.888687, 12.589278], [2.810088, 2.912812, 20.98213], [2.866195, 5.695067, 2.089426], [2.84923, 0.014192, 10.482278], [2.832265, 0.038317, 18.87513], [0.126492, 2.769897, 2.132155], [0.109527, 2.794022, 10.525007], [0.092562, 2.818147, 18.917859], [2.82184, 0.034058, 6.303426], [2.804875, 0.058183, 14.696278], [5.561544, 2.959228, 6.260698], [5.544579, 2.983353, 14.65355], [5.527614, 3.007478, 23.046402], [1.323026, 1.630455, 24.861877], [1.29388, 1.630455, 32.917658], [1.264734, 1.630455, 40.973439], [4.077874, 1.434791, 25.321655], [4.048728, 1.434791, 33.377436], [4.019582, 1.434791, 41.433217], [4.131814, 1.368447, 0.227367], [1.519246, 4.402897, 24.866921], [1.4901, 4.402897, 32.922702], [1.460954, 4.402897, 40.978483], [4.274094, 4.207233, 25.326699], [4.244948, 4.207233, 33.38248], [4.215802, 4.207233, 41.438261], [4.328034, 4.140889, 0.232411], [0.235061, 0.080308, 27.17264], [0.205915, 0.080308, 35.228421], [0.176769, 0.080308, 43.284202], [2.494986, 2.932808, 27.043826], [2.46584, 2.932808, 35.099607], [2.436694, 2.932808, 43.155388], [1.210801, 1.550397, 29.349546], [1.181655, 1.550397, 37.405327], [1.152509, 1.550397, 45.461108], [4.160953, 1.354733, 28.889767], [4.131807, 1.354733, 36.945548], [4.102661, 1.354733, 45.001329], [1.407021, 4.482955, 29.35459], [1.377875, 4.482955, 37.410371], [1.348729, 4.482955, 45.466152], [4.357173, 4.287291, 28.894812], [4.328027, 4.287291, 36.950593], [4.298881, 4.287291, 45.006374], [5.36206, 0.05238, 23.015936], [5.332914, 0.05238, 31.071717], [5.303768, 5.75738, 39.127498], [5.274622, 5.75738, 47.183279], [3.072988, 2.90488, 31.200531], [3.043842, 2.90488, 39.256312], [3.014696, 2.90488, 47.312093], [-0.05394, 0.066344, 25.094288], [-0.083086, 0.066344, 33.150069], [-0.112232, 0.066344, 41.20585], [2.79856, 2.918844, 25.094288], [2.769414, 2.918844, 33.150069], [2.740268, 2.918844, 41.20585], [2.8525, 2.8525, -0.0], [-0.068513, 0.066344, 29.122179], [-0.097659, 0.066344, 37.17796], [-0.126805, 0.066344, 45.233741], [2.783987, 2.918844, 29.122179], [2.754841, 2.918844, 37.17796], [2.725695, 2.918844, 45.233741], [2.828432, 5.737806, 27.101664], [2.799286, 5.737806, 35.157445], [2.77014, 5.737806, 43.213226], [5.606615, 2.885306, 27.114803], [5.577469, 2.885306, 35.170584], [5.548323, 2.885306, 43.226365], [2.768688, 0.099882, 23.086913], [2.739542, 0.099882, 31.142694], [2.710396, 0.099882, 39.198475], [2.68125, 0.099882, 47.254256], [-0.038641, 2.952382, 31.129554], [-0.067787, 2.952382, 39.185335], [-0.096933, 2.952382, 47.241116]]}, "structure_after_relaxing_A": {"symbols": ["O", "O", "O", "O", "O", "O", "O", "O", "O", "O", "O", "O", "O", "O", "O", "O", "O", "O", "O", "O", "O", "O", "O", "O", "O", "O", "O", "O", "O", "O", "O", "O", "O", "Hf", "Hf", "Hf", "Sn", "Sn", "Sn", "Sn", "Sn", "Sn", "Sn", "Sn", "Ba", "Ba", "Ba", "Pb", "Pb", "Pb", "Ba", "Ba", "Pb", "Pb", "Pb", "O", "O", "O", "O", "O", "O", "O", "O", "O", "O", "O", "O", "O", "O", "O", "O", "O", "O", "O", "O", "O", "O", "O", "O", "O", "O", "O", "O", "O", "O", "O", "O", "O", "O", "O", "O", "O", "O", "O", "Zr", "Zr", "Zr", "Ti", "Ti", "Ti", "Ti", "Ti", "Ti", "Ti", "Zr", "Zr", "Zr", "Pb", "Pb", "Pb", "Pb", "Pb", "Pb", "Pb", "Pb", "Pb", "Pb", "Pb", "Pb", "Pb"], "cell": [[5.705, 0.0, 0.0], [0.0, 5.705, 0.0], [-0.141378, 0.066344, 49.261631]], "positions": [[1.210708, 1.594995, 49.29739], [1.568644, 1.306828, 8.32484], [1.542014, 1.338527, 16.715999], [4.394861, 1.601261, 8.412532], [4.365087, 1.615143, 16.800519], [1.291408, 4.305673, 49.308084], [1.276209, 4.151988, 8.373172], [1.267107, 4.186878, 16.754602], [4.102427, 4.446422, 8.460865], [4.090407, 4.463724, 16.845851], [0.033147, 0.120274, 2.132819], [0.04442, 0.139752, 10.50693], [0.015513, 0.150069, 18.887797], [2.686929, 2.819414, 2.09029], [2.632353, 2.836486, 10.50987], [2.61867, 2.873201, 18.895641], [1.200844, 1.662072, 4.249819], [1.165251, 1.698954, 12.677734], [1.111885, 1.75415, 21.002469], [4.062048, 1.227257, 4.199591], [4.041458, 1.252518, 12.571968], [3.995047, 1.255125, 21.008306], [1.622717, 4.485836, 4.201924], [1.612648, 4.524857, 12.606588], [1.649345, 4.602075, 21.019318], [4.496583, 4.0657, 4.138522], [4.488854, 4.078421, 12.500822], [4.500154, 4.067682, 20.846202], [5.63933, 5.621021, 6.282288], [5.609685, 5.637623, 14.671626], [3.032422, 2.912256, 6.27755], [3.021753, 2.940889, 14.668686], [2.976727, 3.100896, 23.045195], [0.034304, -0.029936, 0.050276], [-0.016965, 0.024125, 8.392852], [-0.036509, 0.047382, 16.773645], [2.835535, 2.876625, 8.392852], [2.815812, 2.902086, 16.780403], [-0.009427, 0.008177, 4.20638], [-0.025447, 0.036187, 12.589278], [-0.056112, 0.061461, 20.951425], [2.857624, 2.863309, 4.19184], [2.827053, 2.888687, 12.589278], [2.798664, 2.89969, 20.973913], [2.879464, 5.68622, 2.085967], [2.84923, 0.014192, 10.482278], [2.829422, 0.042351, 18.86673], [0.218325, 2.742401, 2.10226], [0.109527, 2.794022, 10.525007], [0.077497, 2.820328, 18.894678], [2.822153, 0.0283, 6.302018], [2.804875, 0.058183, 14.696278], [5.557688, 2.953139, 6.251455], [5.544579, 2.983353, 14.65355], [5.433629, 2.988489, 23.024297], [1.385246, 1.637736, 24.964429], [1.29388, 1.630455, 32.917658], [1.193503, 1.667911, 41.027306], [4.156438, 1.519213, 25.099838], [4.048728, 1.434791, 33.377436], [3.957142, 1.409653, 41.348424], [4.139887, 1.415763, 0.063656], [1.611527, 4.470047, 25.041167], [1.4901, 4.402897, 32.922702], [1.421122, 4.388575, 41.013934], [4.364875, 4.197662, 25.156551], [4.244948, 4.207233, 33.38248], [4.167243, 4.23101, 41.399831], [4.196606, 4.24234, 0.118293], [0.183346, 0.027566, 27.148987], [0.205915, 0.080308, 35.228421], [-0.107832, 0.212924, 43.301934], [2.800586, 2.991147, 27.024776], [2.46584, 2.932808, 35.099607], [2.476836, 2.868331, 43.183316], [1.26293, 1.508143, 29.302663], [1.181655, 1.550397, 37.405327], [1.03054, 1.663158, 45.342502], [4.214026, 1.350361, 28.978511], [4.131807, 1.354733, 36.945548], [3.956645, 1.309003, 45.221163], [1.518777, 4.516269, 29.238221], [1.377875, 4.482955, 37.410371], [1.324348, 4.53595, 45.34363], [4.451197, 4.218102, 28.976219], [4.328027, 4.287291, 36.950593], [4.259102, 4.343224, 45.163944], [5.692075, -0.073196, 22.99632], [5.458132, -0.036236, 31.064503], [5.303768, 5.75738, 39.127498], [5.39216, 5.841993, 47.244118], [3.087497, 2.941541, 31.194615], [3.043842, 2.90488, 39.256312], [2.636153, 2.866003, 47.35832], [-0.111849, 0.095442, 25.076638], [-0.083086, 0.066344, 33.150069], [-0.078484, 0.055046, 41.189474], [2.718828, 2.890738, 25.056766], [2.769414, 2.918844, 33.150069], [2.808456, 2.930566, 41.197806], [2.937145, 2.862554, 0.077055], [-0.145311, 0.076784, 29.121123], [-0.097659, 0.066344, 37.17796], [-0.037711, 0.064077, 45.271424], [2.737285, 2.880295, 29.131579], [2.754841, 2.918844, 37.17796], [2.793702, 2.972216, 45.255427], [2.578401, 5.599106, 27.09407], [2.799286, 5.737806, 35.157445], [3.002198, 5.807299, 43.249839], [5.369353, 2.96308, 27.047302], [5.577469, 2.885306, 35.170584], [5.787841, 2.768617, 43.252353], [2.634216, -0.080931, 23.048861], [2.613463, 0.065677, 31.127332], [2.710396, 0.099882, 39.198475], [2.959752, 0.205163, 47.245459], [-0.151339, 3.021166, 31.094854], [-0.067787, 2.952382, 39.185335], [0.160465, 2.855911, 47.372303]]}}, "run_times": ["r²SCAN relaxation of a strained layer in the DFT code, 4 runs (20 atoms): 90 to 239 s each on 16 vCPUs (AMD EPYC, Intel Xeon).", "r²SCAN bands and permittivity of a strained layer in the DFT code, 2 runs (20 atoms): 100 to 241 s each on 16 vCPUs (AMD EPYC).", "r²SCAN, HSE06, dielectric-dependent hybrid and spin–orbit levels of a strained layer in the DFT code, 2 runs (20 atoms): 244 to 413 s each on 16 vCPUs (Intel Xeon).", "r²SCAN relaxation of the superlattice (120 atoms): 646 s on 16 vCPUs (Intel Xeon)."]}